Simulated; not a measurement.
{"formula": "ScO(OH)", "space_group": "Pnma", "property": "band gap", "method": {"name": "HSE06, without phonons or spin–orbit coupling, but for the values that name the coupling", "program": "dft"}, "notes": ["HSE06's band edges were sought on its k-mesh, at points where the ground state's bands lie at or near their edges, and where its own levels pointed to a narrower gap. So a place that symmetry doesn't fix is usually taken from those bands, and is only rough.", "Coordinates of k are in the reciprocal axes of the conventional cell."], "values": {"band_gap_eV": 6.54, "gap_type": "indirect", "valence_top_at": "Γ", "conduction_bottom_at": "near k = (0, 0.48, 0)", "least_direct_gap_eV": 6.59, "least_direct_gap_at": "Γ", "band_gap_with_spin_orbit_eV": 6.54}, "structure": {"cell": {"a": 10.304, "b": 3.213, "c": 4.781}, "sites": [["Sc", "4c", 0.1456, 0.25, 0.0681], ["O", "4c", 0.3046, 0.25, 0.8108], ["O", "4c", 0.4416, 0.25, 0.3084], ["H", "4c", 0.4111, 0.25, 0.1138]], "relaxed_in": "r²SCAN", "starting_structure": "a calculated one from the Materials Project"}, "ground_state": {"method": "r²SCAN", "program": "dft", "energy_above_hull_meV_per_atom": 0, "band_gap_eV": 5.22, "magnetic_order": "none"}, "notes_on_the_results": {"notes": ["Spin–orbit coupling doesn't change the gap in r²SCAN on this structure, and so is taken not to change HSE06's."], "on_the_method": {"known_error": "In our tests on 19 crystals other than halides to which it gave over 6 eV, HSE06 missed the measured gap, mostly an edge of absorption, by 0.65 eV on average, and was usually too narrow."}}, "run_times": {"this_property": ["HSE06 single point with band energies (16 atoms, 32 k-points, bands at 6 k-points): 10 s on 16 vCPUs (AMD EPYC).", "r²SCAN+SOC single point with band energies (16 atoms, 64 k-points, with a search for the band edges over many further k-points): 6 s on 16 vCPUs (AMD EPYC).", "Together these used 4.3 vCPU-minutes.", "Of these, the runs added for a study of the band edges with spin–orbit coupling (methods run: r²SCAN+SOC) used 96 vCPU-seconds.", "A calculation may also rest on runs that weren't added for it."]}}